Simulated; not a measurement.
{"formula": "Y3ScSb2", "space_group": "Immm", "property": "plasma frequency and Fermi velocity", "method": {"name": "r²SCAN+rVV10", "program": "The DFT code and BoltzTraP2 26.3.1", "known_error": "In our tests on 28 metals, its plasma frequencies missed the measured ones by 13% in the median and were mostly too high, most of all in the magnets Fe and FeSn, at 1.7 and 2.6 times the measured."}, "notes": ["BoltzTraP2 interpolated the bands from 229 irreducible k-points. The sums over the Fermi surface are at 300 K, without spin–orbit coupling. The plasma frequency is Drude's, unscreened. All electrons are taken to have one mean free path λ, which isn't calculated. Correlations that make electrons heavier are left out.", "These are the figures of the magnetic order that is given, and can change much with that order.", "The remaining notes are on the crystal's structure and ground state.", "r²SCAN+rVV10 can give a metal moments that are too large, or that the real one lacks, and can choose the wrong order."], "values": {"plasma_frequency_eV": 2.84, "rms_fermi_velocity_1e5_m_per_s": 3.03, "resistivity_times_mean_free_path_1e-16_ohm_m2": 20.6, "lowest_plasma_frequency_eV": 2.22, "highest_plasma_frequency_eV": 3.3, "resistivity_times_mean_free_path_along_best_axis_1e-16_ohm_m2": 15.6, "resistivity_times_mean_free_path_along_worst_axis_1e-16_ohm_m2": 31.4, "spin_polarisation_of_current_percent": 30}, "structure": {"cell": {"a": 4.342, "b": 4.444, "c": 16.683}, "sites": [["Y", "2a", 0, 0, 0], ["Y", "4j", 0.5, 0, 0.178], ["Sc", "2c", 0.5, 0.5, 0], ["Sb", "4j", 0.5, 0, 0.3655]], "relaxed_in": "r²SCAN+rVV10", "starting_structure": "a calculated one from the Alexandria database"}, "ground_state": {"method": "r²SCAN+rVV10", "program": "dft", "energy_above_hull_meV_per_atom": 32, "magnetic_order": "ferromagnetic"}, "notes_on_the_results": {"notes": ["The plasma frequency is 3.30 eV along a, 2.89 along b and 2.22 along c, with a root mean square of 2.84.", "The resistivity times λ is 15.6 × 10⁻¹⁶ Ω m² along a, 20.2 along b and 31.4 along c, with a harmonic mean of 20.6.", "The mean plasma frequency is 2.29 eV for the majority spin and 1.68 eV for the minority spin, which add in squares. In these sums the two spins have 0.38 and 0.52 states per eV and atom, with root-mean-square velocities of 3.76 and 2.36 × 10⁵ m/s. With one relaxation time, the current's spin polarisation is 30%, in favour of the majority spin."]}, "run_times": {"this_property": ["r²SCAN+rVV10 single point with band energies, 3 runs (6 atoms, 512 k-points, spin-polarised): from 16 s (bands at 229 k-points) to 30 s (bands at 320 k-points) on 16 vCPUs, summing to 72 s.", "BoltzTraP2, band interpolation and Boltzmann transport, 2 runs (6 atoms, 9 bands): 4 s (98 irreducible k-points) and 4 s (229 irreducible k-points) on 4 vCPUs (Intel Xeon).", "Together these used 20 vCPU-minutes."]}}